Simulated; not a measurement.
{"formula": "AgMgInF6", "space_group": "P4_2nm", "property": "Pockels effect", "method": {"name": "r²SCAN perturbation theory for χ⁽²⁾, the Raman tensors, the Born charges and the vibrations at Γ, in a clamped cell at 0 K and at low optical frequency", "program": "The DFT code, with our own scripts for combining those by Veithen, Gonze and Ghosez's formula", "known_error": "In our tests on ten bulk crystals with gaps over 1.5 eV in r²SCAN, a main entry was typically 16% from the measured one and 0.6 to 1.3 times it, but three or four times off against films of AlN and GaN, and other entries were rougher."}, "notes": ["r is in Voigt's notation, with x, y and z along a, b and c. Symmetry gives the entries that aren't listed, and all change sign in the inverted crystal.", "Each largest value is over all polarisations of the light and directions of the field. The field's sense, which isn't given, is the one that makes r positive, and its parts' signs follow that.", "A field E changes the refractive index n by −n³rE/2.", "The remaining notes are on the crystal's structure and ground state.", "r²SCAN puts Cu's and Ag's filled d levels too high, so such a compound's gap is typically 1 to 2 eV too narrow, and can close."], "values": {"largest_r_pm_per_V": 0.26, "largest_n3r_pm_per_V": 0.96, "largest_n3r_over_the_permittivity_along_the_field_pm_per_V": 0.17, "of_the_largest_r": {"light_polarised": "at θ = 42° from z, at any φ", "field": "at θ = 83° from z and at the light's φ plus 180°", "electrons_part_pm_per_V": 0.52, "ions_part_pm_per_V": -0.25, "clamped_permittivity_along_the_field": 6.39, "vibrations_that_give_most": [{"frequency_cm-1": 221, "part_pm_per_V": -0.15, "kinetic_energy": "95% on F"}, {"frequency_cm-1": 153, "part_pm_per_V": 0.1, "kinetic_energy": "93% on F"}]}, "of_the_largest_n3r": {"light_polarised": "at θ = 36° from z, at any φ", "field": "at θ = 72° from z and at the light's φ plus 180°", "refractive_index": 1.54, "r_pm_per_V": 0.26, "electrons_part_pm_per_V": 0.48, "ions_part_pm_per_V": -0.21, "vibrations_that_give_most": [{"frequency_cm-1": 221, "part_pm_per_V": -0.14, "kinetic_energy": "95% on F"}, {"frequency_cm-1": 244, "part_pm_per_V": 0.11, "kinetic_energy": "68% on F and 25% on In"}]}, "of_the_largest_n3r_over_the_permittivity": {"light_polarised": "along c", "field": "along c", "refractive_index": 1.55, "r_pm_per_V": 0.24, "electrons_part_pm_per_V": 0.24, "ions_part_pm_per_V": 0.0, "clamped_permittivity_along_the_field": 5.41, "vibrations_that_give_most": [{"frequency_cm-1": 391, "part_pm_per_V": 0.36, "kinetic_energy": "76% on F and 24% on Mg"}, {"frequency_cm-1": 244, "part_pm_per_V": 0.34, "kinetic_energy": "68% on F and 25% on In"}]}, "r_pm_per_V": {"r51": 0.26, "r33": -0.24, "r13": 0.23}, "electrons_parts_pm_per_V": {"r51": 0.54, "r33": -0.24, "r13": 0.56}, "ions_parts_pm_per_V": {"r51": -0.28, "r33": 0.0, "r13": -0.33}, "refractive_indices_for_light_polarised": {"across c": 1.52, "along c": 1.55}}, "structure": {"cell": {"a": 5.036, "c": 9.84}, "sites": [["Ag", "2a", 0, 0, 0], ["Mg", "2a", 0, 0, 0.3309], ["In", "2a", 0, 0, 0.6697], ["F", "4c", 0.1721, 0.1721, 0.4954], ["F", "4c", 0.2102, 0.2102, 0.1954], ["F", "4c", 0.2222, 0.2222, 0.8083]], "relaxed_in": "r²SCAN", "starting_structure": "a calculated one from the Alexandria database"}, "ground_state": {"method": "r²SCAN", "program": "dft", "energy_above_hull_meV_per_atom": 39, "magnetic_order": "none"}, "notes_on_the_results": {"notes": ["The electrons' response keeps r²SCAN's own gap, which is about 2.1 eV on its k-mesh, though a mesh can miss the band edges. The cell is clamped, as above its acoustic resonances, so the part that a piezoelectric strain adds is left out."]}, "run_times": {"this_property": ["r²SCAN DFPT Raman tensors and χ⁽²⁾ with their ground state (18 atoms, 75 k-points, further k-points of its own for the field's response): 2.0 min on 16 vCPUs (AMD EPYC).", "r²SCAN DFPT Γ-point phonons, permittivity and Born charges with their ground state (18 atoms, 64 k-points, further k-points of its own for the field's response): 54 s on 16 vCPUs (AMD EPYC).", "Together these used 47 vCPU-minutes."]}}